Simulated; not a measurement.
{"formula": "LaAu4Sb", "space_group": "F-43m", "property": "Bader charges", "method": {"name": "r²SCAN, with Bader's analysis of the density", "program": "our DFT code", "known_error": "In our tests on over 100 crystals, our DFT code's and VASP's mean charges of an element differed by 0.01 e in the median, and by about 0.3 e at most, in perchlorates, where our DFT code's match a calculation with all the electrons."}, "notes": ["A Bader charge is not an oxidation state: in a salt it's usually smaller, and in an alloy it also counts how the atoms share the space.", "Our own script averages the atoms' charges, and gives any maximum of the density on a bond between two like atoms of a non-metal or metalloid to those atoms.", "Electrons between the atoms, as in an electride, count as an atom's unless the density has a maximum there.", "The values leave out spin–orbit coupling."], "structure": {"cell": {"a": 8.052}, "sites": [["La", "4a", 0, 0, 0], ["Au", "16e", 0.6249, 0.6249, 0.6249], ["Sb", "4c", 0.25, 0.25, 0.25]], "relaxed_in": "r²SCAN", "starting_structure": "a calculated one from the Alexandria database"}, "values": {"mean_charges_e": {"La": 1.73, "Au": -0.37, "Sb": -0.24}, "mean_basin_volumes_Å3": {"La": 20.8, "Au": 20.7, "Sb": 27.0}}, "ground_state": {"method": "r²SCAN", "program": "our DFT code", "energy_above_hull_meV_per_atom": 107, "magnetic_order": "none"}, "run_times": {"this_property": ["Our DFT code, r²SCAN single point with Bader charges (6 atoms, 9×9×9 k-mesh): 14 s on 4 vCPUs (AMD EPYC)."]}}